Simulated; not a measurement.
{"material": "amorphous SiO₂/largely crystalline HfO₂ with an oxide layer of 75% Yb and 25% Mg", "family": "dipole layers between amorphous silica and largely crystalline hafnia", "design": {"dopant": "Mg", "codopant": "Yb", "share": 75}, "added_cations_1e14_per_cm2": {"Mg": 1.81, "Yb": 5.44}, "method": "Learned potentials made this structure. NEP89 quenched the two films, and PET-MAD relaxed them, and then, with every mass set to 25 u, melted the middle of the stack at 5000 K, held it at 3200 K for 4.5 ps, cooled it to 1400 K in 9 ps and then to 100 K, and relaxed it. r²SCAN in VASP at 420 eV (PAW, Γ point, dipole correction) then relaxed it for up to 12 steps, towards 0.12 eV/Å. Atoms tagged 0 stayed where the potentials put them, and those tagged 2 moved as one body. A threshold shift is the vacuum step of a blank, which is the same stack with a layer of HfO₂, less this stack's. The learned potential is poor for open 4f shells, so it melted Lu in place of Yb, and only the DFT relaxation tells the two apart. There Yb is trivalent, with its 4f electrons held in the core, so their levels are left out of the gap. Our DFT code has no PAW file of Eu, Gd or Yb with 4f in the core, so VASP calculated these cells. The undoped ones are our DFT code's.", "check_against_measurements": "This method missed its check: for six elements, differences between mean shifts were 0.32 V off, where 0.25 was allowed and predicting no change gives 0.44. That supports a large change's direction, and not its size. The other quantities are unchecked. No measured shift was compared for Yb.", "limits": "There is no silicon channel, gate metal or fixed charge, and the layer was put at the interface by hand. The potentials have no explicit long-range electrostatics. PET-MAD's energies favour large dipoles more than r²SCAN's do, so it probably exaggerates differences between layers. The slab's free faces can set its gap. The melt's height is fixed by an assumed volume for each oxide, which the added thickness mostly repeats.", "note": "This is one small glass. Its step scatters from glass to glass by 0.6 to 1.2 V, depending on the layer, so only the mean of many is a prediction. A state's shares are of its weight inside VASP's PAW spheres, and another division would give other shares.", "zero_of_the_shifts": "The blank only adds HfO₂ to HfO₂, which should shift nothing, yet its vacuum step lies 0.26 ± 0.05 V from that of the stack with no layer, for an unknown cause. So the zero of these shifts is unsure by about that much, and those from the blank were mostly more negative than the measured ones.", "threshold_shift_of_all_cells_V": {"mean": -0.277, "standard_error": 0.067, "cells": 126, "mean_from_the_stack_with_no_layer": -0.003}, "r2SCAN": {"vacuum_step_hafnia_less_silica_eV": -1.138, "slab_gap_eV": 3.392, "highest_filled_state_shares": {"O": 0.91, "Si": 0.0, "Hf": 0.08, "Yb": 0.01, "Mg": 0.0}, "lowest_empty_state_shares": {"O": 0.18, "Si": 0.0, "Hf": 0.76, "Yb": 0.06, "Mg": 0.0}, "threshold_shift_V": -0.355, "largest_force_left_eV_per_angstrom": 0.079, "dopants": {"Mg": {"effective_coordination_number": 3.91, "oxygen_bond_angstrom": 2.039, "share_of_its_oxygens_on_Si": 0.43, "share_of_its_oxygens_on_Hf": 0.57}, "Yb": {"effective_coordination_number": 5.32, "oxygen_bond_angstrom": 2.204, "share_of_its_oxygens_on_Si": 0.41, "share_of_its_oxygens_on_Hf": 0.63}}, "Si_O_Si_bridges": 41, "oxygens_on_one_Si": 14, "O_O_bonds": 0}, "HSE06_on_that_structure": {"slab_gap_eV": 4.452}, "structure_from_the_learned_potentials": {"cell_angstrom": [10.5, 10.5, 29.0], "elements": "O Si Si O O Si Si O O Si O O Si O O O O O Si O O O O O O O O O Si O O Si O O O Si Si O O O Si O O O Si O O Si O O Si Si Si O Si O O O O Si O O Si Si Si O Si Si O O O O Hf Hf O Hf Hf O O O Hf Hf O O O O O O O O O O Hf O O O Hf Hf Hf O O O O O O Hf O Hf O O O O O O O O O Hf Hf Hf O O O Hf O O O Hf O O Hf Hf Hf O O Hf O O Hf O O Hf O Hf Yb O O Yb O O O O Yb Yb Yb O O O O O Yb Mg Mg", "tags": "1000101111101001001100001010101011101111000010000101110001101010001001101211121122121222121222211212211122211212112222212111111212112122221111221111111111111111111", "positions_angstrom": [[10.159, 0.101, 10.107], [2.773, 7.508, 6.297], [5.548, 6.995, 7.101], [3.584, 1.217, 8.042], [2.534, 1.8, 10.414], [3.217, 6.475, 8.808], [9.395, 5.607, 10.642], [0.661, 2.296, 12.485], [6.217, 8.733, 11.691], [5.013, 9.753, 11.906], [8.047, 2.437, 9.697], [2.497, 7.604, 7.897], [2.06, 1.664, 11.978], [8.548, 8.969, 6.139], [0.393, 4.509, 6.876], [1.22, 8.118, 12.797], [6.854, 7.806, 7.613], [10.115, 5.268, 9.239], [3.874, 1.206, 9.684], [5.455, 0.271, 13.129], [9.142, 8.653, 8.71], [6.147, 5.694, 6.34], [2.276, 0.732, 5.91], [8.913, 0.657, 7.676], [10.42, 6.35, 11.705], [10.33, 0.14, 5.532], [1.807, 0.048, 12.109], [8.212, 4.478, 7.583], [2.29, 9.333, 13.031], [4.796, 1.503, 5.76], [9.07, 4.188, 11.367], [2.027, 4.667, 6.83], [3.08, 6.703, 10.42], [7.681, 6.296, 13.877], [5.141, 2.177, 9.988], [0.05, 9.358, 9.13], [5.275, 3.756, 9.746], [3.241, 2.148, 13.006], [4.37, 10.366, 10.495], [3.765, 8.888, 12.578], [6.69, 4.342, 7.04], [7.545, 0.778, 5.416], [4.416, 7.71, 6.145], [2.776, 3.269, 6.42], [8.827, 10.293, 11.034], [5.593, 3.934, 8.182], [2.401, 5.958, 5.862], [9.656, 5.201, 7.691], [9.346, 6.672, 7.08], [9.257, 8.792, 11.693], [8.824, 0.057, 6.144], [3.559, 5.55, 11.487], [0.154, 7.96, 11.552], [0.815, 8.306, 10.112], [1.202, 10.078, 6.237], [2.55, 5.073, 8.318], [4.798, 6.534, 8.462], [8.109, 6.507, 10.492], [3.965, 4.383, 10.412], [6.364, 1.635, 6.173], [6.564, 4.377, 10.5], [6.475, 1.238, 7.755], [7.732, 3.346, 11.013], [3.366, 1.736, 6.527], [7.773, 1.135, 8.738], [0.888, 9.844, 7.828], [6.603, 9.985, 16.827], [8.456, 7.984, 7.405], [6.737, 3.186, 5.928], [2.438, 5.087, 12.562], [7.623, 10.482, 9.908], [1.851, 8.677, 5.644], [5.556, 2.698, 16.592], [4.512, 2.208, 23.158], [1.376, 1.642, 18.602], [10.082, 0.551, 18.087], [0.803, 3.335, 19.487], [2.761, 1.059, 23.582], [7.998, 10.051, 17.781], [6.127, 2.516, 18.61], [2.759, 10.125, 22.055], [6.265, 10.124, 22.053], [5.934, 3.956, 15.116], [4.512, 3.461, 21.576], [9.242, 9.604, 14.799], [6.264, 8.751, 23.523], [9.762, 8.75, 23.534], [8.023, 8.713, 21.572], [6.22, 4.72, 19.952], [2.76, 6.312, 23.584], [2.799, 5.698, 15.4], [4.512, 0.736, 21.768], [9.76, 4.87, 22.059], [8.012, 5.988, 21.764], [6.263, 1.059, 23.581], [1.042, 4.22, 17.717], [7.903, 3.499, 19.331], [4.512, 7.458, 23.155], [9.579, 6.06, 18.18], [1.004, 8.712, 21.572], [8.014, 3.463, 21.575], [2.754, 9.722, 19.924], [2.729, 4.372, 19.869], [9.435, 2.208, 19.118], [1.011, 0.739, 21.766], [2.759, 4.872, 22.062], [4.511, 5.986, 21.769], [1.201, 8.489, 19.277], [4.055, 3.864, 17.586], [6.264, 3.5, 23.53], [6.265, 7.546, 19.244], [8.014, 0.739, 21.763], [2.306, 9.846, 14.569], [3.183, 7.469, 18.791], [1.011, 3.461, 21.579], [2.758, 8.751, 23.523], [6.262, 6.31, 23.582], [8.014, 2.206, 23.157], [6.262, 4.872, 22.058], [10.421, 2.505, 14.311], [4.513, 8.711, 21.572], [10.478, 7.303, 15.162], [9.735, 4.427, 14.261], [7.718, 4.124, 14.09], [9.717, 4.677, 19.892], [9.942, 9.993, 19.802], [6.311, 9.976, 20.04], [8.014, 7.458, 23.154], [9.504, 7.444, 19.588], [9.758, 3.498, 23.533], [7.831, 8.662, 19.439], [4.643, 8.79, 19.354], [1.008, 7.459, 23.156], [0.773, 9.503, 17.563], [9.759, 6.307, 23.584], [9.762, 10.12, 22.057], [9.762, 1.055, 23.584], [1.01, 5.987, 21.768], [4.652, 3.675, 19.518], [8.401, 2.305, 14.708], [0.268, 1.396, 16.083], [8.507, 7.75, 15.206], [2.762, 3.501, 23.534], [1.011, 2.205, 23.161], [6.683, 6.788, 11.963], [6.485, 0.979, 16.117], [8.424, 7.267, 17.104], [2.01, 2.499, 16.701], [8.209, 4.506, 17.741], [1.599, 3.504, 14.861], [0.892, 6.838, 18.0], [8.559, 0.725, 12.282], [0.99, 5.764, 14.121], [3.651, 4.107, 14.124], [7.558, 0.369, 14.082], [7.142, 3.088, 12.51], [6.836, 9.053, 15.507], [3.914, 2.029, 15.715], [5.234, 9.66, 17.605], [4.851, 5.762, 12.444], [2.65, 5.79, 17.532], [3.891, 0.725, 14.253], [0.608, 9.263, 15.536]]}, "structure_after_r2SCAN": {"cell_angstrom": [10.5, 10.5, 29.0], "elements": "O Si Si O O Si Si O O Si O O Si O O O O O Si O O O O O O O O O Si O O Si O O O Si Si O O O Si O O O Si O O Si O O Si Si Si O Si O O O O Si O O Si Si Si O Si Si O O O O Hf Hf O Hf Hf O O O Hf Hf O O O O O O O O O O Hf O O O Hf Hf Hf O O O O O O Hf O Hf O O O O O O O O O Hf Hf Hf O O O Hf O O O Hf O O Hf Hf Hf O O Hf O O Hf O O Hf O Hf Yb O O Yb O O O O Yb Yb Yb O O O O O Yb Mg Mg", "tags": "1000101111101001001100001010101011101111000010000101110001101010001001101211121122121222121222211212211122211212112222212111111212112122221111221111111111111111111", "positions_angstrom": [[10.215, 0.146, 10.072], [2.773, 7.508, 6.297], [5.548, 6.995, 7.101], [3.584, 1.217, 8.042], [2.486, 1.713, 10.292], [3.217, 6.475, 8.808], [9.316, 5.615, 10.592], [0.556, 2.248, 12.188], [6.089, 8.524, 11.522], [4.944, 9.603, 11.732], [7.989, 2.504, 9.597], [2.497, 7.604, 7.897], [1.962, 1.585, 11.826], [8.548, 8.969, 6.139], [0.393, 4.509, 6.876], [1.103, 8.081, 12.811], [6.854, 7.806, 7.613], [10.115, 5.268, 9.239], [3.862, 1.154, 9.647], [5.429, 0.164, 12.888], [9.142, 8.653, 8.71], [6.147, 5.694, 6.34], [2.276, 0.732, 5.91], [8.913, 0.657, 7.676], [10.29, 6.348, 11.704], [10.33, 0.14, 5.532], [1.714, -0.035, 12.005], [8.212, 4.478, 7.583], [2.216, 9.27, 12.943], [4.796, 1.503, 5.76], [8.963, 4.202, 11.295], [2.027, 4.667, 6.83], [3.049, 6.679, 10.414], [7.436, 6.098, 13.698], [5.117, 2.139, 9.996], [0.05, 9.358, 9.13], [5.192, 3.718, 9.717], [3.165, 2.027, 12.836], [4.334, 10.257, 10.342], [3.679, 8.819, 12.463], [6.69, 4.342, 7.04], [7.545, 0.778, 5.416], [4.416, 7.71, 6.145], [2.776, 3.269, 6.42], [8.944, 10.391, 11.069], [5.593, 3.934, 8.182], [2.401, 5.958, 5.862], [9.656, 5.201, 7.691], [9.346, 6.672, 7.08], [9.228, 8.853, 11.654], [8.824, 0.057, 6.144], [3.38, 5.43, 11.423], [0.073, 7.947, 11.543], [0.779, 8.283, 10.12], [1.202, 10.078, 6.237], [2.55, 5.073, 8.318], [4.798, 6.534, 8.462], [8.04, 6.512, 10.395], [3.85, 4.317, 10.322], [6.364, 1.635, 6.173], [6.444, 4.413, 10.5], [6.475, 1.238, 7.755], [7.648, 3.36, 10.926], [3.366, 1.736, 6.527], [7.773, 1.135, 8.738], [0.888, 9.844, 7.828], [6.256, 9.771, 16.475], [8.456, 7.984, 7.405], [6.737, 3.186, 5.928], [2.193, 4.937, 12.382], [7.678, 10.583, 10.013], [1.851, 8.677, 5.644], [5.316, 2.518, 16.279], [4.236, 2.0, 22.716], [1.039, 1.394, 18.215], [9.772, 0.324, 17.679], [0.496, 3.091, 19.064], [2.485, 0.851, 23.14], [7.658, 9.896, 17.392], [5.899, 2.299, 18.245], [2.483, 9.917, 21.613], [5.988, 9.915, 21.611], [5.621, 3.814, 14.846], [4.236, 3.252, 21.134], [9.024, 9.337, 14.576], [5.988, 8.543, 23.081], [9.486, 8.542, 23.092], [7.747, 8.504, 21.129], [5.948, 4.503, 19.527], [2.484, 6.104, 23.141], [2.503, 5.46, 15.184], [4.236, 0.528, 21.325], [9.483, 4.662, 21.617], [7.735, 5.78, 21.321], [5.987, 0.85, 23.139], [0.79, 3.968, 17.334], [7.652, 3.345, 18.892], [4.235, 7.25, 22.713], [9.335, 5.904, 17.827], [0.728, 8.504, 21.129], [7.738, 3.254, 21.132], [2.488, 9.562, 19.508], [2.465, 4.166, 19.446], [9.123, 2.022, 18.644], [0.735, 0.531, 21.324], [2.482, 4.663, 21.619], [4.234, 5.777, 21.326], [0.964, 8.29, 18.911], [3.858, 3.705, 17.228], [5.987, 3.292, 23.087], [5.972, 7.329, 18.863], [7.738, 0.531, 21.321], [2.231, 9.767, 14.475], [2.89, 7.257, 18.514], [0.735, 3.253, 21.137], [2.482, 8.543, 23.081], [5.986, 6.102, 23.14], [7.738, 1.998, 22.715], [5.986, 4.664, 21.616], [10.095, 2.247, 13.941], [4.237, 8.502, 21.129], [10.147, 6.97, 15.01], [9.461, 4.168, 14.016], [7.472, 3.952, 14.0], [9.438, 4.47, 19.461], [9.611, 9.789, 19.393], [6.042, 9.754, 19.606], [7.737, 7.25, 22.712], [9.239, 7.205, 19.276], [9.481, 3.29, 23.091], [7.574, 8.419, 18.992], [4.383, 8.561, 18.978], [0.732, 7.251, 22.714], [0.482, 9.277, 17.209], [9.482, 6.098, 23.142], [9.486, 9.912, 21.615], [9.486, 0.847, 23.142], [0.733, 5.779, 21.326], [4.403, 3.428, 19.126], [8.074, 2.144, 14.655], [-0.046, 1.144, 15.685], [8.228, 7.552, 15.002], [2.486, 3.293, 23.092], [0.735, 1.997, 22.719], [6.472, 6.552, 11.781], [6.074, 0.735, 15.723], [8.1, 7.215, 16.944], [1.702, 2.216, 16.31], [7.951, 4.36, 17.289], [1.287, 3.246, 14.534], [0.649, 6.623, 17.69], [8.802, 0.794, 12.391], [0.71, 5.447, 13.946], [3.455, 3.965, 13.951], [7.394, 0.191, 13.93], [7.062, 2.934, 12.366], [6.569, 8.844, 15.165], [3.659, 1.899, 15.459], [4.882, 9.417, 17.209], [4.632, 5.568, 12.442], [2.402, 5.524, 17.303], [3.868, 0.587, 14.06], [0.411, 8.972, 15.228]]}, "run_times": ["melt and quench of 2 cells with the learned potential PET-MAD, 64 runs (163 atoms): 2,110 to 5,695 s each on 4 vCPUs (AMD EPYC, Intel Xeon).", "r²SCAN relaxation in VASP, 128 runs (163 atoms): 940 to 15,876 s each on 16 vCPUs (AMD EPYC, Intel Xeon).", "HSE06 single point in VASP, 4 runs (163 atoms): 1,570 to 2,206 s each on 16 vCPUs (AMD EPYC)."]}